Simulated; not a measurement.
{"formula": "MgRhPd6", "space_group": "P4/mmm", "property": "plasma frequency and Fermi velocity", "method": {"name": "r²SCAN", "program": "The DFT code and BoltzTraP2 26.3.1", "known_error": "In our tests on 28 metals, its plasma frequencies missed the measured ones by 13% in the median and were mostly too high, most of all in the magnets Fe and FeSn, at 1.7 and 2.6 times the measured."}, "notes": ["BoltzTraP2 interpolated the bands from 2736 irreducible k-points. The sums over the Fermi surface are at 300 K, without spin–orbit coupling. The plasma frequency is Drude's, unscreened. All electrons are taken to have one mean free path λ, which isn't calculated. Correlations that make electrons heavier are left out.", "These are the figures of the magnetic order that is given, and can change much with that order.", "The remaining notes are on the crystal's structure and ground state.", "r²SCAN can give a metal moments that are too large, or that the real one lacks, and can choose the wrong order."], "caution": "The crystal's structure or ground state is in some doubt; see the notes after the results.", "values": {"plasma_frequency_eV": 4.55, "rms_fermi_velocity_1e5_m_per_s": 3.68, "resistivity_times_mean_free_path_1e-16_ohm_m2": 11.2, "lowest_plasma_frequency_eV": 3.74, "highest_plasma_frequency_eV": 4.91, "resistivity_times_mean_free_path_along_best_axis_1e-16_ohm_m2": 9.56, "resistivity_times_mean_free_path_along_worst_axis_1e-16_ohm_m2": 17.0, "spin_polarisation_of_current_percent": 15}, "structure": {"cell": {"a": 3.899, "c": 7.866}, "sites": [["Mg", "1a", 0, 0, 0], ["Rh", "1b", 0, 0, 0.5], ["Pd", "1c", 0.5, 0.5, 0], ["Pd", "1d", 0.5, 0.5, 0.5], ["Pd", "4i", 0, 0.5, 0.2532]], "relaxed_in": "r²SCAN", "starting_structure": "a calculated one from the Alexandria database"}, "ground_state": {"method": "r²SCAN", "program": "dft", "energy_above_hull_meV_per_atom": 53, "magnetic_order": "ferromagnetic"}, "notes_on_the_results": {"notes": ["The plasma frequency is 4.91 eV in the ab plane and 3.74 along c, with a root mean square of 4.55.", "The resistivity times λ is 9.56 × 10⁻¹⁶ Ω m² in the ab plane and 17.0 along c, with a harmonic mean of 11.2.", "The mean plasma frequency is 3.45 eV for the majority spin and 2.96 eV for the minority spin, which add in squares. In these sums the two spins have 0.21 and 0.67 states per eV and atom, with root-mean-square velocities of 5.75 and 2.74 × 10⁵ m/s. With one relaxation time, the current's spin polarisation is 15%, in favour of the majority spin.", "The remaining notes are on the crystal's structure and ground state.", "The ground state leaves out spin–orbit coupling, which is strong on Rh, and can change or remove the moments, and with them the order and any gap."]}, "run_times": {"this_property": ["r²SCAN single point with band energies, 16 runs (8 atoms, 784 k-points, spin-polarised): from 14 s (bands at 72 k-points) to 35 s (bands at 320 k-points) on 16 vCPUs (AMD EPYC), summing to 5.8 min.", "BoltzTraP2, band interpolation and Boltzmann transport, 5 runs (8 atoms): from 18 s (19 bands, 72 irreducible k-points) to 83 s (19 bands, 2,736 irreducible k-points) on 4 vCPUs (AMD EPYC), summing to 3.1 min.", "Together these used 1.8 vCPU-hours."]}}